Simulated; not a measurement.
{"formula": "K3YBi2Se6", "space_group": "C2/m", "property": "Bader charges", "method": {"name": "r²SCAN+rVV10, with Bader's analysis of the density", "program": "our DFT code", "known_error": "In our tests on over 100 crystals, our DFT code's and VASP's mean charges of an element differed by 0.01 e in the median, and by about 0.3 e at most, in perchlorates, where our DFT code's match a calculation with all the electrons."}, "notes": ["A Bader charge is not an oxidation state: in a salt it's usually smaller, and in an alloy it also counts how the atoms share the space.", "Our own script averages the atoms' charges, and gives any maximum of the density on a bond between two like atoms of a non-metal or metalloid to those atoms.", "The values leave out spin–orbit coupling.", "The remaining notes are on the crystal's structure and ground state.", "Without spin–orbit coupling, the gap in r²SCAN+rVV10 of a compound of Pb, Bi or Po can be far wider than the real one, as it is in PbTe and Bi₂Te₃.", "With spin–orbit coupling a gap in r²SCAN+rVV10 is usually too narrow, so it needn't be nearer the real one than the gap without."], "values": {"mean_charges_e": {"K": 0.8, "Y": 1.98, "Bi": 1.2, "Se": -1.13}, "mean_basin_volumes_Å3": {"K": 21.4, "Y": 15.5, "Bi": 23.7, "Se": 37.8}}, "structure": {"cell": {"a": 7.348, "b": 12.722, "c": 7.962, "beta": 107.9}, "sites": [["K", "2a", 0, 0, 0], ["K", "4g", 0, 0.3303, 0], ["Y", "2d", 0, 0.5, 0.5], ["Bi", "4h", 0, 0.1663, 0.5], ["Se", "4i", 0.2445, 0, 0.7134], ["Se", "8j", 0.2341, 0.3367, 0.7123]], "relaxed_in": "r²SCAN+rVV10", "starting_structure": "a calculated one from the Alexandria database"}, "ground_state": {"method": "r²SCAN+rVV10", "program": "our DFT code", "energy_above_hull_meV_per_atom": 0, "magnetic_order": "none"}, "run_times": {"this_property": ["Our DFT code, r²SCAN+rVV10 single point with Bader charges (12 atoms, 5×5×5 k-mesh): 15 s on 16 vCPUs (Intel Xeon)."]}}